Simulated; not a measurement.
{"formula": "PbReO4Cl", "space_group": "C2/m", "property": "effective masses", "method": {"name": "r²SCAN+rVV10 without spin–orbit coupling or phonons, as the bare bands' conductivity masses, averaged over each edge's carriers at 300 K", "program": "The DFT code and BoltzTraP2 26.3.1"}, "notes": ["A carrier's mass is the harmonic mean over directions.", "The distance to the next band is the least at one k-point, among the states within 0.1 eV of the edge.", "Spin–orbit coupling on its heavy atoms can change the masses markedly.", "Coordinates of k are in the reciprocal axes of the conventional cell.", "The remaining notes are on the crystal's structure and ground state.", "The gap in r²SCAN+rVV10 is typically 20 to 30% too narrow, by our tests.", "With spin–orbit coupling a gap in r²SCAN+rVV10 is usually too narrow, so it needn't be nearer the real one than the gap without."], "caution": "Some of these results are doubtful; see the notes after them.", "structure": {"cell": {"a": 10.901, "b": 7.76, "c": 7.258, "beta": 107.74}, "sites": [["Pb", "4i", 0.2003, 0, 0.1154], ["Re", "4i", 0.364, 0, 0.7355], ["O", "4i", 0.3054, 0, 0.487], ["O", "4i", 0.4707, 0, 0.1954], ["O", "8j", 0.1914, 0.3204, 0.1707], ["Cl", "4i", 0.0072, 0, 0.7535]], "relaxed_in": "r²SCAN+rVV10", "starting_structure": "a calculated one from the Alexandria database"}, "values": {"electron_mass_mₑ": 3.4, "electron_masses_by_direction_mₑ": {"along b": 2.6, "at 6° from c": 3.4, "at 6° from the normal to the bc plane": 5.4}, "electron_density_of_states_mass_mₑ": 4.4, "effective_density_of_conduction_states_at_300_K_per_cm3": 2.3e+20, "conduction_bottom_at": "zone-boundary point k = (1, 0, 0)", "distance_to_the_next_conduction_band_eV": 0.09, "hole_mass_mₑ": 6.6, "hole_masses_by_direction_mₑ": {"at 14° from the normal to the bc plane": 4.0, "along b": 5.8, "at 14° from c": 34}, "hole_density_of_states_mass_mₑ": 8.5, "effective_density_of_valence_states_at_300_K_per_cm3": 6.3e+20, "valence_top_at": "Γ", "distance_to_the_next_valence_band_eV": 0.17}, "ground_state": {"method": "r²SCAN+rVV10", "program": "dft", "energy_above_hull_meV_per_atom": 54, "magnetic_order": "none"}, "notes_on_the_results": {"notes": ["The remaining notes are on the crystal's structure and ground state.", "The crystal lies 54 meV per atom above another structure of this formula, a measured one (COD 2208194) in space group Pmn2_1."], "on_the_method": {"known_error": "We have no test on bands as narrow as its electrons' and holes', whose masses depend strongly on the functional, and whose real carriers often hop as small polarons."}}, "run_times": {"this_property": ["r²SCAN+rVV10 single point with band energies, 5 runs (14 atoms, 30 k-points): from 6 s (bands at 55 k-points) to 35 s (bands at 320 k-points) on 16 vCPUs (Intel Xeon), summing to 2.0 min.", "r²SCAN+rVV10 single point with band energies (14 atoms, 30 k-points, bands at 1 k-point): 8 s on 4 vCPUs (Intel Xeon).", "BoltzTraP2, band interpolation and Boltzmann transport (14 atoms, 8 bands, 438 irreducible k-points): 12 s on 4 vCPUs (AMD EPYC).", "Together these used 34 vCPU-minutes."]}}